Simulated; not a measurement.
{"formula": "CoRh9Pt2", "space_group": "P4/mmm", "property": "magnetocrystalline anisotropy and orbital moments", "method": {"name": "r²SCAN with spin–orbit coupling, in the projected form, by second variation, summed by tetrahedra", "program": "dft", "known_error": "On 20 ferromagnetic metals in our tests, given their measured structures and orders, it had the measured easy direction for 16 and the anisotropy constant within a factor of two for 10, but another order can reverse its sign. r²SCAN has no unique form for spins that can tilt. On 60 random magnets with small cells, in the DFT code but with smearing, older PAW data and coarser k-meshes, the spin–orbit part in its multicollinear form, which we trust less, differed from the projected form's by a median of 21%, and had the other sign for 6. In the projected form, second variation came within 10% of self-consistent runs for 56 of the 58 of those that had both."}, "notes": ["The anisotropy is for 0 K, and includes the dipolar energy. We haven't tested the orbital moments against measurements.", "An element's sites are numbered as they come in the structure.", "The remaining notes are on the crystal's structure and ground state.", "r²SCAN puts the magnetic metals Cr, Fe and Co too low in energy beside many of their compounds, so one that has been made can seem unstable, most of all where that element is among its competing phases.", "r²SCAN can give a metal moments that are too large, or that the real one lacks, and can choose the wrong order."], "caution": "Some of these results are doubtful; see the notes after them.", "values": {"anisotropy_constant_MJ_per_m3": 0.092, "anisotropy_energy_meV_per_magnetic_atom": 0.095, "easy_axis": "c", "direction_is_clear_of_the_k_point_error": false, "spin_magnetisation_T": 0.29, "orbital_moments_μB": {"spins along c": {"Co": 0.064, "Rh1": 0.017, "Rh2": 0.006, "Rh3": -0.001, "Rh4": 0.029, "Pt": -0.002}, "spins along [110]": {"Co": 0.072, "Rh1": 0.024, "Rh2": 0.004, "Rh3": 0.007, "Rh4": 0.033, "Pt": -0.012}}}, "structure": {"cell": {"a": 3.817, "c": 11.391}, "sites": [["Co", "1a", 0, 0, 0], ["Rh", "1c", 0.5, 0.5, 0], ["Rh", "2e", 0, 0.5, 0.5], ["Rh", "2h", 0.5, 0.5, 0.3311], ["Rh", "4i", 0, 0.5, 0.16], ["Pt", "2g", 0, 0, 0.3317]], "relaxed_in": "r²SCAN", "starting_structure": "a calculated one from the Alexandria database"}, "ground_state": {"method": "r²SCAN", "program": "dft", "energy_above_hull_meV_per_atom": 32, "magnetic_order": "ferromagnetic", "kind_of_order_is_decided_in_this_method": false}, "notes_on_the_results": {"notes": ["Spin–orbit coupling is added to the collinear state by second variation. In r²SCAN the spin moments within atomic spheres are Co 2.30, Rh1 0.38, Rh2 −0.18, Rh3 0.08, Rh4 0.43 μB. The magnetic atoms are taken to be those of Co.", "The easy axis comes out as c. Spins at right angles to it, along [110], cost 0.095 meV per magnetic atom more, so K = 0.092 MJ/m³, to within about 0.073 from the k-points and how they are summed. K is too near its error, so which direction is easier isn't settled.", "In meV per magnetic atom, the energy along [110] less that along c is made of +0.132 from spin–orbit coupling in second variation with smearing, +0.010 from removing the smearing and −0.047 from the dipolar fields between the atoms (without a sample's shape). Half the change in each element's spin–orbit energy is Co −0.201, Rh +0.523, Pt −0.298. That splits what two elements cause together equally between them, and would add up to the first part if second order were exact. Here the shares add up to +0.023, which is far from it, so they are at best a rough guide to which element causes the anisotropy.", "Orbital moments are means over a site's atoms, projected on orthogonalised (Löwdin) atomic orbitals, in second variation, and positive where parallel to the atom's spin.", "The anisotropy field 2|K|/M would be 0.81 T and the hardness 1.19, but no field, magnetic hardness or energy product is given as a value, since K's sign isn't settled.", "The elements' parts nearly cancel, so second variation may be far off a self-consistent result.", "The dipolar part is summed over the spin density of the run without spin–orbit coupling. It leaves out each atom's field on itself, taking an atom to be all the points that lie nearest to it.", "In its projected form, r²SCAN sees the spin density only along the direction that is being tested, so a tilt of the spins away from that direction has no exchange field.", "By the DFT code's own check, second variation's spin–orbit part may be off even in sign, through terms of higher order in the coupling or too coarse a k-mesh.", "The finest k-mesh has 7,776 points. The directions' energies are summed on it by tetrahedra, which have no smearing but converge more slowly with the k-mesh. The density, the spin and orbital moments and the elements' shares have a Gaussian smearing of 0.1 eV. The PAW data and the cutoff, of 627 eV, are the defaults of the DFT code.", "The remaining notes are on the crystal's structure and ground state.", "The magnetic order is undecided, since the lowest states are too close to rank with confidence."]}, "run_times": {"this_property": ["r²SCAN single point (12 atoms, 288 k-points, spin-polarised): 42 s on 8 vCPUs (Intel Xeon).", "NumPy and SciPy, dipolar sum over the spin density: 8 s on 8 vCPUs (Intel Xeon).", "r²SCAN single point with force-theorem magnetic anisotropy, continued from the converged state, 2 runs (12 atoms, 288 k-points, spin-polarised): 4.3 min (2,304-point k-mesh for the non-self-consistent bands) and 9.5 min (7,776-point k-mesh for the non-self-consistent bands) on 8 vCPUs (Intel Xeon).", "Together these used 2.0 vCPU-hours."]}}